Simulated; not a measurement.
{"formula": "Na2ErScTe4", "space_group": "P2/m", "property": "relaxed structure and formation energy", "method": {"name": "r²SCAN+rVV10", "program": "our DFT code"}, "notes": ["A learned potential took the relaxation's first steps, and DFT finished it. No distortion of lower symmetry was looked for, except any that an order of spins or orbitals brings, so the crystal may be unstable against one.", "The values with spin–orbit coupling rest on a further run, with no atom moved. All the others leave it out. In our tests on six compounds, our DFT code and VASP differed by 0.01 eV per atom on average in the coupling's effect on the formation energy.", "The hull is built from a list of measured and predicted phases of these elements, in the same method. Most of those were relaxed by a learned potential and then loosely by DFT, which in a few left the potential's cell as it was.", "A label such as Na1 counts that element's sites, in the structure's order.", "The formation energy is relative to bcc Na, hcp Er (taken without spin, though weak 5d moments would lower that metal by about 20 meV per atom in r²SCAN with 4f frozen), hcp Sc (ferromagnetic in r²SCAN+rVV10, unlike the real metal; the moments lower that metal by about 40 meV per Sc atom) and trigonal Te.", "Our list of phases has no other structure of this formula, so none was compared.", "Er is calculated as trivalent, with its 4f electrons held in the core, so their moment and levels are left out. Its PAW file is pslibrary's, regenerated with an added f projector that was set by agreement with VASP.", "Holding 4f in the core leaves false steps in formation energy from one lanthanide to the next. The energy above the hull mostly cancels these steps. A frozen 4f shell overstates the lanthanides' contraction. In our r²SCAN tests against measured cells, insulators' volumes were typically 2% too large with Pr or Nd and 1 to 2% too small with Dy to Tm, against 0.5% too large with Y, La or Lu.", "Without spin–orbit coupling, a narrow gap in r²SCAN+rVV10 of a compound of Sb, Te, Hg or Tl can be too wide as well as too narrow.", "With spin–orbit coupling a gap in r²SCAN+rVV10 is usually too narrow, so it needn't be nearer the real one than the gap without.", "Its values with spin–orbit coupling are our DFT code's without it, plus the changes that VASP finds in r²SCAN, since our DFT code can't add it with our PAW files that hold 4f electrons in the core."], "structure": {"cell": {"a": 7.423, "b": 4.29, "c": 7.811, "beta": 108.45}, "sites": [["Na", "1a", 0, 0, 0], ["Na", "1e", 0.5, 0.5, 0], ["Er", "1f", 0, 0.5, 0.5], ["Sc", "1g", 0.5, 0, 0.5], ["Te", "2m", 0.2511, 0, 0.7305], ["Te", "2n", 0.266, 0.5, 0.2745]], "relaxed_in": "r²SCAN+rVV10", "before_relaxation": {"source": "a calculated one from the Alexandria database", "space_group": "P2/m", "cell": {"a": 7.482, "b": 4.321, "c": 7.952, "beta": 108.25}, "sites": [["Na", "1a", 0, 0, 0], ["Na", "1e", 0.5, 0.5, 0], ["Er", "1f", 0, 0.5, 0.5], ["Sc", "1g", 0.5, 0, 0.5], ["Te", "2m", 0.2509, 0, 0.7276], ["Te", "2n", 0.2678, 0.5, 0.2778]]}}, "values": {"formation_energy_eV_per_atom": -1.476, "energy_above_hull_meV_per_atom": 5, "band_gap_eV": 1.14, "gap_is_direct": true, "least_direct_gap_eV": 1.14, "density_g_per_cm3": 5.41, "volume_Å3_per_atom": 29.49, "magnetic_order_without_4f_moments": "none", "formation_energy_with_spin_orbit_eV_per_atom": -1.462, "band_gap_with_spin_orbit_eV": 0.84, "least_direct_gap_with_spin_orbit_eV": 0.84, "dimensions_of_bonding": 3, "is_polar": false, "nearest_neighbours_Å": {"Sc–Te": 2.96, "Er–Te": 3.03, "Na–Te": 3.16}, "neighbours": {"Na1": "6 Te (2 at 3.22 and 4 at 3.23 Å) [NaTe₆ octahedron, angles 83 to 97°]", "Na2": "6 Te at 3.16 Å [NaTe₆ octahedron, angles 83 to 97°]", "Er": "6 Te at 3.03 Å [ErTe₆ octahedron]", "Sc": "6 Te at 2.96 Å [ScTe₆ octahedron]", "Te1": "1 Sc at 2.96 Å, 2 Er at 3.03 Å and 3 Na (2 at 3.16 and 1 at 3.22 Å)", "Te2": "2 Sc at 2.96 Å, 1 Er at 3.03 Å and 3 Na (1 at 3.16 and 2 at 3.23 Å)"}, "lowest_mixture_of_other_formulas": [{"formula": "NaErTe2", "space_group": "R-3m", "share_of_atoms": 0.5, "formation_energy_eV_per_atom": -1.552, "structure_is_by_analogy": true}, {"formula": "NaScTe2", "space_group": "R-3m", "share_of_atoms": 0.5, "formation_energy_eV_per_atom": -1.409, "structure_is_by_analogy": true}], "energy_above_that_mixture_meV_per_atom": 5}, "notes_on_the_results": {"notes": ["Through its 6 Te, Na1 shares edges with 6 Na, 4 Er and 2 Sc, and corners with 6 Sc. Through its 6 Te, Na2 shares edges with 6 Na, 2 Er and 4 Sc, and corners with 6 Er. Through its 6 Te, Er shares edges with 6 Na, 2 Er and 4 Sc, and corners with 6 Na. Through its 6 Te, Sc shares edges with 6 Na, 4 Er and 2 Sc, and corners with 6 Na.", "No moments survive from a start with parallel spins.", "The band gap is direct, at Γ.", "In VASP's r²SCAN, the gap with spin–orbit coupling is 0.86 eV, against 1.15 eV without it. Its band edges weren't searched for again with spin–orbit coupling, so its gap with that may be too wide."], "on_the_method": {"known_error": "On compounds with a large volume per atom in our tests, it missed measured formation enthalpies by 0.06 eV per atom and volumes by 1.7% on average. Its competing phases and elements may have used any of our builds. Put on one zero, their energies agreed within 0.13 meV per atom in nine of ten, but about one magnetic run in fifty ended in another state."}}, "run_times": {"relaxation_and_ground_state": ["The learned potential PET-OMat, first guess at the structure, which DFT may not use (8 atoms): 12 s on 4 vCPUs (Intel Xeon).", "Our DFT code, r²SCAN+rVV10 single point, 2 runs (8 atoms): 13 s (36 k-points, spin-polarised) and 23 s (168 k-points) on 4 vCPUs (Intel Xeon).", "Our DFT code, r²SCAN+rVV10 relaxation (8 atoms, 36 k-points, 5 steps): 20 s on 4 vCPUs (Intel Xeon).", "Our DFT code, r²SCAN+rVV10 single point with band energies (8 atoms, 48 k-points, bands at 108 k-points): 10 s on 16 vCPUs (Intel Xeon).", "Our DFT code, r²SCAN+rVV10 single point with band energies (8 atoms, 48 k-points, bands at 30 k-points): 19 s on 4 vCPUs (Intel Xeon)."]}}